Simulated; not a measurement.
{"material": "amorphous SiO₂/largely crystalline HfO₂ with an oxide layer of 75% Ta and 25% V", "family": "dipole layers between amorphous silica and largely crystalline hafnia", "design": {"dopant": "Ta", "codopant": "V", "share": 25}, "added_cations_1e14_per_cm2": {"Ta": 5.44, "V": 1.81}, "method": "Learned potentials made this structure. NEP89 quenched the two films, and PET-MAD relaxed them, and then, with every mass set to 25 u, melted the middle of the stack at 5000 K, held it at 3200 K for 4.5 ps, cooled it to 1400 K in 9 ps and then to 100 K, and relaxed it. r²SCAN at 500 eV (PAW, Γ point, dipole correction) then relaxed it for up to 12 steps, towards 0.12 eV/Å. Atoms tagged 0 stayed where the potentials put them, and those tagged 2 moved as one body. The undoped stacks' and crystalline oxides' values were calculated beforehand in the DFT code, with the same PAW files. A threshold shift is the vacuum step of a blank, which is the same stack with a layer of HfO₂, less this stack's.", "check_against_measurements": "This method missed its check: for six elements, differences between mean shifts were 0.32 V off, where 0.25 was allowed and predicting no change gives 0.44. That supports a large change's direction, and not its size. The other quantities are unchecked. No measured shift was compared for V.", "limits": "There is no silicon channel, gate metal or fixed charge, and the layer was put at the interface by hand. The potentials have no explicit long-range electrostatics. PET-MAD's energies favour large dipoles more than r²SCAN's do, so it probably exaggerates differences between layers. The slab's free faces can set its gap. The melt's height is fixed by an assumed volume for each oxide, which the added thickness mostly repeats.", "note": "This is one small glass. Its step scatters from glass to glass by 0.6 to 1.2 V, depending on the layer, so only the mean of many is a prediction. A state's shares are as the DFT code divides it among the atoms, and another division would give other shares.", "zero_of_the_shifts": "The blank only adds HfO₂ to HfO₂, which should shift nothing, yet its vacuum step lies 0.26 ± 0.05 V from that of the stack with no layer, for an unknown cause. So the zero of these shifts is unsure by about that much, and those from the blank were mostly more negative than the measured ones. This layer's mean shift is negative from the blank and positive from the stack with no layer, so the calculation doesn't show which way it moves a threshold.", "threshold_shift_of_all_cells_V": {"mean": -0.199, "standard_error": 0.051, "cells": 126, "mean_from_the_stack_with_no_layer": 0.058}, "r2SCAN": {"vacuum_step_hafnia_less_silica_eV": -1.488, "slab_gap_eV": 2.79, "highest_filled_state_shares": {"O": 0.95, "Si": 0.0, "Hf": 0.04, "Ta": 0.01, "V": 0.0}, "lowest_empty_state_shares": {"O": 0.26, "Si": 0.0, "Hf": 0.03, "Ta": 0.02, "V": 0.69}, "threshold_shift_V": 0.06, "largest_force_left_eV_per_angstrom": 0.102, "dopants": {"Ta": {"effective_coordination_number": 4.87, "oxygen_bond_angstrom": 1.933, "share_of_its_oxygens_on_Si": 0.33, "share_of_its_oxygens_on_Hf": 0.53}, "V": {"effective_coordination_number": 3.5, "oxygen_bond_angstrom": 1.707, "share_of_its_oxygens_on_Si": 0.25, "share_of_its_oxygens_on_Hf": 0.38}}, "Si_O_Si_bridges": 42, "oxygens_on_one_Si": 12, "O_O_bonds": 0}, "structure_from_the_learned_potentials": {"cell_angstrom": [10.5, 10.5, 30.0], "elements": "O Si Si Si O O O Si O O O Si Si O Si O Si Si Si O Si O O Si O O O Si Si O O O O O Si O O Si O O Si O O O O Si O O Si O O O O Si O Si O O O Si Si O O Si O O O O O O O O O O O O O O O Hf O O O Hf O O O Hf O O Hf O Hf O O O O Hf O O O Hf O O Hf O O Hf Hf Hf O O O Hf O Hf O O O O O Hf Hf Hf Hf O O O Hf Hf O O Hf O O O Hf Hf Hf O Hf O O O O Ta Ta O O O O V O O Ta O O O O O O V O O Ta Ta O O O O O Ta", "tags": "0011110000011011100100011010011000111010011111001101010011111000110111101221211111121212122121112112222112212112212122121212211112221222112122211111111111111111111111111111", "positions_angstrom": [[3.377, 3.662, 6.016], [4.443, 4.417, 6.999], [7.23, 6.682, 9.129], [6.277, 2.472, 10.89], [7.397, 7.132, 12.862], [0.768, 5.984, 11.658], [4.053, 10.207, 8.464], [3.452, 9.07, 7.461], [10.32, 10.194, 5.829], [0.429, 7.787, 7.112], [9.6, 4.135, 7.327], [3.812, 10.368, 12.508], [5.117, 10.401, 9.693], [0.727, 4.237, 5.372], [4.974, 4.92, 14.2], [5.564, 1.428, 9.903], [0.538, 7.543, 11.376], [1.226, 7.245, 8.461], [0.24, 4.218, 8.446], [3.618, 4.326, 13.54], [5.361, 7.169, 6.944], [0.87, 9.965, 8.284], [9.397, 2.346, 5.338], [8.314, 8.452, 12.692], [0.699, 1.261, 10.197], [4.699, 8.564, 6.557], [7.732, 2.859, 10.282], [9.644, 3.925, 5.74], [10.428, 0.563, 8.959], [1.577, 8.495, 12.179], [9.08, 10.397, 9.555], [4.219, 6.012, 6.877], [7.773, 5.666, 7.971], [6.551, 6.678, 5.952], [1.875, 1.824, 11.168], [5.271, 3.722, 10.84], [10.116, 3.833, 9.896], [0.819, 9.331, 6.784], [6.505, 2.024, 12.433], [2.749, 7.837, 8.299], [1.814, 3.294, 6.218], [8.285, 7.867, 9.466], [1.493, 3.016, 12.197], [2.464, 0.636, 12.106], [6.09, 5.005, 13.023], [2.201, 8.102, 13.615], [6.019, 4.172, 6.607], [0.948, 5.666, 8.557], [7.923, 9.374, 9.992], [6.511, 9.71, 9.301], [9.992, 1.498, 7.706], [9.624, 7.955, 11.944], [1.41, 1.772, 5.808], [3.838, 3.786, 10.096], [2.364, 9.515, 6.333], [7.235, 5.285, 6.462], [3.501, 9.166, 13.629], [3.046, 2.369, 10.208], [0.649, 7.872, 9.82], [9.002, 3.51, 11.036], [7.178, 5.738, 12.086], [4.112, 3.984, 8.524], [5.928, 7.349, 8.472], [10.37, 1.303, 6.124], [6.779, 6.006, 10.529], [9.505, 2.48, 12.218], [1.483, 3.366, 7.816], [7.655, 9.47, 11.601], [4.552, 9.889, 11.156], [8.516, 4.796, 11.935], [2.978, 4.889, 10.906], [8.346, 4.826, 5.345], [2.11, 1.708, 18.248], [3.367, 5.307, 22.844], [10.366, 0.056, 22.841], [7.103, 9.606, 19.359], [6.866, 7.834, 22.654], [3.406, 4.251, 18.918], [5.176, 6.596, 21.015], [3.443, 8.233, 20.577], [8.789, 4.024, 20.695], [1.662, 1.404, 20.921], [2.45, 6.783, 16.832], [10.367, 3.833, 24.23], [6.879, 8.428, 16.214], [8.615, 2.539, 24.601], [8.586, 7.159, 20.851], [1.616, 1.169, 23.124], [2.508, 3.382, 16.271], [5.116, 7.791, 24.61], [3.367, 3.831, 24.227], [10.475, 2.205, 15.552], [5.118, 1.168, 23.124], [10.005, 9.69, 19.684], [1.536, 6.569, 20.97], [3.454, 9.914, 19.229], [3.365, 2.58, 22.64], [5.329, 0.276, 19.465], [5.024, 1.39, 21.044], [1.62, 4.979, 24.661], [3.366, 0.053, 22.838], [8.616, 6.425, 23.141], [1.616, 2.539, 24.595], [4.481, 2.03, 18.699], [4.301, 3.185, 17.027], [8.617, 10.236, 24.658], [10.367, 5.309, 22.848], [4.492, 7.079, 16.821], [10.366, 9.088, 24.236], [8.588, 0.468, 18.946], [7.247, 0.544, 14.902], [5.117, 2.538, 24.596], [10.359, 2.584, 22.643], [6.734, 7.907, 20.4], [5.117, 4.978, 24.66], [10.444, 7.897, 20.502], [10.358, 7.835, 22.655], [8.614, 7.792, 24.616], [8.679, 1.43, 20.97], [6.865, 2.582, 22.641], [4.243, 9.084, 16.339], [8.616, 1.172, 23.126], [7.03, 3.071, 20.554], [5.119, 6.42, 23.138], [6.868, 3.831, 24.229], [6.775, 4.58, 19.203], [1.648, 9.106, 20.777], [4.964, 5.117, 17.367], [1.451, 0.058, 19.322], [3.367, 9.087, 24.233], [6.869, 5.307, 22.846], [1.618, 10.234, 24.655], [10.306, 2.854, 20.588], [5.116, 10.234, 24.656], [1.614, 7.792, 24.608], [8.618, 4.98, 24.662], [1.755, 5.549, 19.175], [3.372, 2.759, 20.407], [6.867, 9.086, 24.236], [1.535, 3.952, 20.506], [1.617, 6.421, 23.138], [6.868, 0.054, 22.841], [3.364, 7.832, 22.653], [5.897, 7.143, 18.67], [6.962, 1.687, 19.058], [9.754, 3.082, 14.013], [0.982, 2.71, 17.142], [5.187, 9.191, 20.882], [4.987, 1.377, 16.039], [9.524, 7.959, 16.381], [3.436, 6.803, 19.124], [4.01, 0.004, 15.373], [8.64, 10.414, 17.038], [7.971, 3.164, 14.518], [6.339, 1.932, 14.34], [0.458, 7.094, 18.651], [4.86, 6.288, 15.054], [0.566, 4.301, 17.969], [5.017, 3.954, 20.831], [1.331, 8.41, 14.934], [0.318, 4.563, 13.944], [8.263, 9.159, 15.868], [2.526, 6.547, 13.544], [2.531, 0.512, 15.562], [2.017, 4.879, 12.605], [5.12, 5.362, 19.38], [8.655, 9.104, 14.108], [1.215, 9.56, 17.536], [4.677, 0.723, 13.638], [5.408, 3.631, 15.185], [10.202, 1.8, 18.748], [0.89, 7.961, 16.758]]}, "structure_after_r2SCAN": {"cell_angstrom": [10.5, 10.5, 30.0], "elements": "O Si Si Si O O O Si O O O Si Si O Si O Si Si Si O Si O O Si O O O Si Si O O O O O Si O O Si O O Si O O O O Si O O Si O O O O Si O Si O O O Si Si O O Si O O O O O O O O O O O O O O O Hf O O O Hf O O O Hf O O Hf O Hf O O O O Hf O O O Hf O O Hf O O Hf Hf Hf O O O Hf O Hf O O O O O Hf Hf Hf Hf O O O Hf Hf O O Hf O O O Hf Hf Hf O Hf O O O O Ta Ta O O O O V O O Ta O O O O O O V O O Ta Ta O O O O O Ta", "tags": "0011110000011011100100011010011000111010011111001101010011111000110111101221211111121212122121112112222112212112212122121212211112221222112122211111111111111111111111111111", "positions_angstrom": [[3.377, 3.662, 6.016], [4.443, 4.417, 6.999], [7.247, 6.695, 9.104], [6.326, 2.484, 10.759], [7.431, 7.077, 12.872], [0.848, 5.957, 11.653], [4.053, 10.207, 8.464], [3.452, 9.07, 7.461], [10.32, 10.194, 5.829], [0.429, 7.787, 7.112], [9.6, 4.135, 7.327], [3.915, 10.367, 12.425], [5.176, 10.43, 9.609], [0.727, 4.237, 5.372], [5.123, 4.778, 14.055], [5.612, 1.467, 9.741], [0.569, 7.496, 11.338], [1.226, 7.245, 8.461], [0.24, 4.218, 8.446], [3.724, 4.238, 13.44], [5.361, 7.169, 6.944], [0.87, 9.965, 8.284], [9.397, 2.346, 5.338], [8.37, 8.369, 12.627], [0.715, 1.227, 10.205], [4.699, 8.564, 6.557], [7.729, 2.986, 10.123], [9.644, 3.925, 5.74], [10.428, 0.563, 8.959], [1.59, 8.475, 12.121], [9.091, 10.414, 9.579], [4.219, 6.012, 6.877], [7.773, 5.666, 7.971], [6.551, 6.678, 5.952], [1.876, 1.76, 11.193], [5.258, 3.677, 10.83], [10.184, 3.805, 9.888], [0.819, 9.331, 6.784], [6.661, 1.925, 12.242], [2.749, 7.837, 8.299], [1.814, 3.294, 6.218], [8.313, 7.879, 9.394], [1.437, 2.889, 12.311], [2.514, 0.569, 12.086], [6.236, 4.86, 12.894], [2.362, 8.067, 13.469], [6.019, 4.172, 6.607], [0.948, 5.666, 8.557], [7.948, 9.362, 9.96], [6.561, 9.724, 9.235], [9.992, 1.498, 7.706], [9.606, 7.809, 11.815], [1.41, 1.772, 5.808], [3.835, 3.729, 10.078], [2.364, 9.515, 6.333], [7.235, 5.285, 6.462], [3.65, 9.114, 13.479], [3.042, 2.324, 10.241], [0.649, 7.877, 9.801], [9.014, 3.493, 10.956], [7.285, 5.707, 12.034], [4.112, 3.984, 8.524], [5.928, 7.349, 8.472], [10.37, 1.303, 6.124], [6.842, 6.009, 10.506], [9.484, 2.388, 12.045], [1.483, 3.366, 7.816], [7.677, 9.398, 11.575], [4.646, 9.923, 11.071], [8.638, 4.797, 11.874], [2.944, 4.808, 10.871], [8.346, 4.826, 5.345], [2.585, 1.62, 17.952], [3.844, 5.176, 22.557], [10.842, -0.075, 22.554], [7.572, 9.478, 19.126], [7.342, 7.703, 22.367], [3.856, 4.139, 18.681], [5.623, 6.47, 20.737], [3.892, 8.104, 20.293], [9.253, 3.88, 20.411], [2.134, 1.287, 20.639], [2.726, 6.593, 16.654], [10.843, 3.702, 23.943], [7.089, 8.222, 16.067], [9.091, 2.408, 24.314], [9.047, 7.022, 20.596], [2.093, 1.038, 22.837], [2.872, 3.331, 16.017], [5.592, 7.66, 24.323], [3.844, 3.7, 23.94], [10.85, 2.065, 15.276], [5.594, 1.037, 22.837], [10.447, 9.564, 19.434], [2.044, 6.469, 20.671], [3.91, 9.792, 18.941], [3.841, 2.449, 22.354], [5.784, 0.148, 19.201], [5.515, 1.262, 20.781], [2.097, 4.848, 24.374], [3.843, -0.078, 22.551], [9.093, 6.294, 22.854], [2.092, 2.408, 24.308], [4.928, 1.916, 18.511], [4.624, 3.064, 16.847], [9.093, 10.105, 24.371], [10.844, 5.178, 22.562], [4.864, 6.978, 16.642], [10.842, 8.957, 23.95], [9.036, 0.33, 18.687], [7.343, 0.292, 14.628], [5.593, 2.407, 24.309], [10.835, 2.453, 22.356], [7.199, 7.776, 20.134], [5.593, 4.847, 24.373], [10.895, 7.787, 20.25], [10.834, 7.704, 22.368], [9.09, 7.662, 24.329], [9.15, 1.298, 20.679], [7.342, 2.451, 22.354], [4.483, 8.944, 16.115], [9.092, 1.041, 22.84], [7.488, 2.932, 20.271], [5.595, 6.289, 22.851], [7.344, 3.7, 23.942], [7.245, 4.434, 18.909], [2.107, 8.997, 20.492], [5.378, 4.999, 17.123], [1.92, -0.054, 19.039], [3.843, 8.956, 23.946], [7.345, 5.176, 22.559], [2.094, 10.103, 24.368], [10.778, 2.727, 20.292], [5.592, 10.103, 24.369], [2.09, 7.661, 24.321], [9.095, 4.849, 24.375], [2.192, 5.436, 18.866], [3.832, 2.649, 20.167], [7.343, 8.955, 23.949], [1.986, 3.843, 20.233], [2.093, 6.29, 22.851], [7.344, -0.077, 22.554], [3.841, 7.701, 22.366], [6.369, 7.006, 18.42], [7.418, 1.555, 18.78], [10.086, 2.966, 13.783], [1.374, 2.574, 16.864], [5.636, 9.057, 20.597], [5.281, 1.235, 15.922], [9.767, 7.76, 16.298], [3.903, 6.706, 18.795], [4.268, -0.079, 15.237], [8.926, 10.272, 16.768], [8.294, 2.892, 14.389], [6.621, 1.808, 14.15], [0.785, 6.899, 18.441], [5.045, 6.165, 14.87], [0.952, 4.139, 17.742], [5.491, 3.841, 20.577], [1.497, 8.298, 14.79], [0.475, 4.568, 13.922], [8.52, 8.917, 15.749], [2.749, 6.525, 13.367], [2.792, 0.434, 15.474], [2.098, 4.864, 12.606], [5.603, 5.222, 19.11], [8.913, 8.955, 14.012], [1.594, 9.358, 17.336], [4.801, 0.712, 13.516], [5.622, 3.483, 14.984], [10.677, 1.619, 18.452], [1.179, 7.767, 16.596]]}, "run_times": ["melt and quench of 2 cells with the learned potential PET-MAD, 64 runs (172 atoms): 2,149 to 5,078 s each on 4 vCPUs (AMD EPYC, Intel Xeon).", "r²SCAN relaxation, 128 runs (172 atoms): 144 to 738 s each on 16 vCPUs (AMD EPYC, Intel Xeon).", "HSE06 single point, 4 runs (172 atoms): 580 to 1,245 s each on 16 vCPUs (AMD EPYC, Intel Xeon)."]}